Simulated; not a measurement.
{"formula": "Pr2MoB2O9", "space_group": "P-1", "property": "point defect", "of": {"defect": "Be on B's site", "site": ["B", "2i", 0.2386, 0.7483, 0.8443]}, "method": {"name": "DD-RSH-CAM supercell at one k-point, with the atoms held where r²SCAN left them after a search in PBEsol, and corrected for its size", "program": "VASP 6.6.1, with our DFT code for the band gap and the permittivities, and pydefect 0.10.1 for the correction", "known_error": "Four deep acceptors' levels were 0.4 to 1.2 eV deeper than measured."}, "notes": ["Charges from +1 to −1 were calculated, in a supercell of 84 atoms whose images lie 10.0 Å apart. There, at one mean-value k-point, away from Γ, VASP relaxed twelve defect structures with PBEsol, and then, with r²SCAN, the best at each charge that the defect held. A relaxation stops, often at its first step in the second functional, once it is predicted to gain under 4 meV more in the first or 8 meV in the second, and that gain is counted. One that runs out of steps may have up to 50 meV left. The size correction (after Kumagai and Oba) uses a static permittivity of 9.6 to 11.4 by axis. Of two sites it is on the one that is lowest at a charge of −1, by 0.53 eV in PBEsol. Its other charges were started only there, and on another site its levels may differ.", "A real Pr ion may take a hole itself, and turn tetravalent, so a state or level that has holes on other atoms may not be real.", "This Be has no valence electron left to give once the defect's charge is −1, so at +1 the further holes are on the host's atoms. Only the nearest neighbours are listed, so longer bonds may be left out.", "The remaining notes are on the crystal's structure and ground state.", "Pr is calculated as trivalent, with its 4f electrons held in the core, so their moment and levels are left out. Its PAW file is pslibrary's, regenerated with an added f projector that was set by agreement with VASP.", "Pr's filled 4f level can really lie above the anions' bands, and narrow the gap greatly.", "The gap in r²SCAN is usually too narrow, unless a real 4f level lies inside it."], "caution": "Some of these results are doubtful; see the notes after them.", "structure": {"cell": {"a": 5.311, "b": 7.036, "c": 10.633, "alpha": 74.89, "beta": 76.24, "gamma": 73.38}, "sites": [["Pr", "2i", 0.1304, 0.4204, 0.3145], ["Pr", "2i", 0.3449, 0.2948, 0.9519], ["Mo", "2i", 0.4666, 0.7905, 0.4193], ["B", "2i", 0.0425, 0.9114, 0.1369], ["B", "2i", 0.2386, 0.7483, 0.8443], ["O", "2i", 0.0248, 0.7182, 0.1448], ["O", "2i", 0.0471, 0.6444, 0.8599], ["O", "2i", 0.1904, 0.9569, 0.8151], ["O", "2i", 0.1925, 0.3165, 0.5567], ["O", "2i", 0.2663, 0.9754, 0.0765], ["O", "2i", 0.2677, 0.7093, 0.5697], ["O", "2i", 0.3595, 0.0552, 0.378], ["O", "2i", 0.4211, 0.6729, 0.2993], ["O", "2i", 0.4897, 0.6366, 0.8656]], "relaxed_in": "r²SCAN", "starting_structure": "a measured one from the Crystallography Open Database"}, "values": {"host_band_gap_eV": 6.44, "stable_charges": [1, -1], "transition_levels": [{"charges": "+1/-1", "above_valence_band_eV": 2.63, "below_conduction_band_eV": 3.82}]}, "ground_state": {"method": "r²SCAN", "program": "our DFT code", "energy_above_hull_meV_per_atom": 0, "magnetic_order_without_4f_moments": "none"}, "notes_on_the_results": {"notes": ["VASP then ran DD-RSH-CAM on three of the defect's structures and on the perfect cell, with the atoms held. Those are the states that were stable in r²SCAN or might become so, and the hybrid hasn't tested any other charge. The valence-band top is the perfect cell's highest level, moved by r²SCAN's step from its k-point to the true top, and the gap of 6.4 eV is DD-RSH-CAM's by our DFT code. The 4f electrons of Pr are held in the core, so any band edge, level or trapping that they would bring is left out. DD-RSH-CAM's share of exact exchange falls from 100% at short range to 28% at long range, which is the inverse of the crystal's electronic permittivity, and is half way between at 0.3 Å. Where a band edge is made of d levels whose shell isn't full, DD-RSH-CAM's gap can be far too wide: by 1 to 3 eV in the monoxides from MnO to NiO (Liu et al., 2020, J. Phys.: Condens. Matter 32, 015502). In our tests it is 0.7 eV too wide in TiO₂, whose shell is empty, and in LiCoO₂, whose cobalt has no moment, it is 6.5 eV where HSE06 gives 4.2.", "As the Fermi level rises through the gap, the defect's charge goes from +1 to −1. (+1/−1) lies 2.63 eV above the valence-band top and 3.82 eV below the conduction-band bottom. It takes more than one electron at once (negative U), and there the charge 0 lies 0.61 eV higher.", "Counting from the valence-band top, the study from r²SCAN's energies, in HSE06's gap of 4.7 eV, has (+1/0) at 1.26 eV; (0/−1) at 1.26 eV. That puts (+1/0) 3.48 eV and (0/−1) 3.48 eV below HSE06's conduction-band bottom.", "At a charge of −1, it has 3 O at 1.54 Å, where B had 3 O at 1.38 Å. At a charge of +1, it has 4 O at 1.56 to 1.81 Å, where B had 3 O at 1.38 Å (of which 1 O is now 2.30 Å away), and lies 1.2 Å off the site, and one O atom has moved 0.9 Å off its site, and two O have formed a bond of 1.47 Å.", "At a charge of +1, DD-RSH-CAM leaves a force of 1.0 eV/Å, net of any in the perfect cell, on an atom, so that state might gain up to some tenths of an eV by relaxing."]}, "run_times": {"this_property": ["Our DFT code, r²SCAN DFPT permittivity and Born charges with their ground state (28 atoms, 24 k-points): 2.6 min on 16 vCPUs (AMD EPYC).", "Our DFT code, RPA@r²SCAN dielectric matrix at one q-point with its ground state (28 atoms, 2 k-points, 1,509 empty bands, 150 eV screening cutoff): 41 s on 16 vCPUs (AMD EPYC).", "Our DFT code, DD-RSH-CAM single point (28 atoms, 18 k-points): 1.8 min on 16 vCPUs (AMD EPYC).", "Our DFT code, DD-RSH-CAM's screened stand-in single point with band energies (28 atoms, 18 k-points, bands at 5 k-points): 3.2 min on 16 vCPUs (AMD EPYC).", "Our DFT code, r²SCAN single point (28 atoms, 24 k-points): 22 s on 4 vCPUs (AMD EPYC).", "Our DFT code, HSE06 single point with band energies (28 atoms, 18 k-points, bands at 5 k-points): 2.9 min on 16 vCPUs (AMD EPYC).", "Our DFT code, r²SCAN single point with band energies (28 atoms, 64 k-points, bands at 4 k-points): 13 s on 16 vCPUs (AMD EPYC).", "Our DFT code, r²SCAN DFPT Γ-point phonons, permittivity and Born charges with their ground state (28 atoms, 24 k-points): 31 min on 16 vCPUs (AMD EPYC).", "pydefect, finite-size charge corrections, 14 runs: 2 to 4 s each on 4 vCPUs, summing to 39 s.", "Its runs, timed or not, include those on the perfect crystal, and the semilocal search for the defect's structures."]}}